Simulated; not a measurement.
{"formula": "InAl3N4", "space_group": "Cm", "property": "point defect", "of": {"defect": "N on In's site"}, "method": {"name": "r²SCAN supercell at one k-point, searched from several starting structures in PBEsol, corrected for its size, and set against HSE06's band edges", "program": "VASP 6.6.1, with our DFT code for the band edges and the permittivity, and pydefect 0.10.1 for the correction", "known_error": "This sort of defect wasn't checked systematically, but donors' levels deeper than 0.1 eV were 0.4 eV from measured ones on average, and anion vacancies' 0.6 eV; formation energies were 0.5 eV off for Schottky and Frenkel pairs, nearly all in halides, and a like calculation of neutral oxygen vacancies was 0.8 eV off."}, "notes": ["Charges from +2 to −2 were calculated, in a supercell of 72 atoms whose images lie 9.6 Å apart. There, at one mean-value k-point, away from Γ, VASP relaxed 17 defect structures with PBEsol, and then, with r²SCAN, the best at each charge that the defect held. A relaxation stops, often at its first step in the second functional, once it is predicted to gain under 4 meV more in the first or 8 meV in the second, and that gain is counted. One that runs out of steps may have up to 50 meV left. The size correction (after Kumagai and Oba) uses a static permittivity of 8.7 to 9.7 by axis.", "The remaining notes are on the crystal's structure and ground state.", "The gap in r²SCAN is typically 20 to 30% too narrow, by our tests."], "caution": "Some of these results are doubtful; see the notes after them.", "values": {"host_band_gap_eV": 3.5, "stable_charges": null, "transition_levels": [{"charges": "+2/+1", "above_valence_band_eV": null, "below_conduction_band_eV": null}, {"charges": "+1/0", "above_valence_band_eV": 1.65, "below_conduction_band_eV": 1.85}, {"charges": "0/-1", "above_valence_band_eV": 2.27, "below_conduction_band_eV": 1.24}], "formation_energy_with_fermi_level_at_valence_band_top_eV": {"+2": null, "+1": 4.34, "0": 5.99, "-1": 8.26, "-2": 12.14}, "formation_energy_with_fermi_level_in_mid_gap_eV": 5.99, "growth_for_these_energies": {"chemical_potentials_from_elements_at_0_K_eV": {"N": -0.2, "In": 0.0}, "in_equilibrium_with": ["the phases into which the crystal would decompose, in its place", "elemental In", "solid AlN from the Materials Project"]}, "unpaired_electrons": {"+2": 0, "+1": 1, "0": 0, "-1": 1}, "capture_of_a_carrier": {"charge_before": 1, "captures": "electron", "zero_phonon_line_eV": 1.85, "relaxation_energy_eV": 1.09, "mean_phonon_energy_meV": 50, "huang_rhys_factor": 21.7, "classical_barrier_to_nonradiative_capture_eV": 0.13, "emission_peak_if_radiative_eV": 0.76, "emission_width_at_300_K_eV": 0.64}}, "structure": {"cell": {"a": 11.774, "b": 3.202, "c": 5.575, "beta": 117.84}, "sites": [["In", "2a", 0, 0, 0], ["Al", "2a", 0.2443, 0, 0.5813], ["Al", "2a", 0.4968, 0, 0.5036], ["Al", "2a", 0.7546, 0, 0.0932], ["N", "2a", 0.2037, 0, 0.2049], ["N", "2a", 0.4232, 0, 0.734], ["N", "2a", 0.6861, 0, 0.6944], ["N", "2a", 0.9375, 0, 0.2983]], "relaxed_in": "r²SCAN", "starting_structure": "an ordered model of a disordered alloy, made by putting other elements into a structure from the Materials Project or the Crystallography Open Database and relaxing it with the learned potential PET-OMat"}, "ground_state": {"method": "r²SCAN", "program": "our DFT code", "energy_above_hull_meV_per_atom": 85, "magnetic_order": "none"}, "repeats": [{"of": "the study of a defect", "report": ["Where the record gives no value, any figure that this repeat has for it isn't a value either.", "With r²SCAN, our DFT code recomputed the charge states that are stable or nearly so, on VASP's structures, with its own PAW files and elemental energies. The conditions of growth, the permittivity and HSE06's shift of the band edges weren't recomputed. Our DFT code's orbitals weren't examined, so VASP's runs decide which states count, and which of them move with a band edge. VASP's values are in brackets. Counting from the valence-band top, it has (+2/+1) at 0.55 eV (0.54 eV); (+1/0) at 1.65 eV (1.65 eV); (0/−1) at 2.29 eV (2.27 eV). The defect's formation energy in mid-gap is 6.02 eV (5.99 eV), and its emission peaks at 0.75 eV (0.76 eV). The band is 0.64 eV wide (0.64 eV) at 300 K, but that keeps the phonons' energy from VASP's forces. The light is that of the transition that was picked from VASP's levels, and its relaxation is 1.10 eV (1.09 eV).", "The repeat doesn't remove any doubt that the notes give."], "run_times": {"this_calculation": ["Our DFT code, r²SCAN single point, 6 runs (72 atoms, 1 k-point): from 11 s to 23 s (spin-polarised, charged cell) on 4 vCPUs (AMD EPYC), summing to 96 s.", "pydefect, finite-size charge corrections, 4 runs: 2 s each on 4 vCPUs (Intel Xeon), summing to 8 s.", "Our DFT code, r²SCAN single point with band energies (8 atoms, 225 k-points, bands at 26 k-points): 8 s on 4 vCPUs (AMD EPYC).", "Together these used 7.5 vCPU-minutes."]}}], "notes_on_the_results": {"notes": ["Aligned by the mean electrostatic potential, HSE06's valence-band top lies 0.62 eV below r²SCAN's, and its conduction-band bottom 0.11 eV above r²SCAN's, whose gap is 2.77 eV with the supercell's settings. Unless it is said below, a deep level stays put while those edges move, so its depth changes by that edge's shift.", "At a charge of +2, it has 4 N at 1.48 to 1.72 Å, where In had 4 N at 2.08 to 2.12 Å. At a charge of +1, with one unpaired electron and 54% of the atoms' spin on one N, it has 3 N at 1.45 to 1.49 Å, where In had 4 N at 2.08 to 2.12 Å, and lies 0.4 Å off the site. At a charge of 0, it has 2 N at 1.42 Å, where In had 4 N at 2.08 to 2.12 Å, and lies 0.5 Å off the site. At a charge of −1, with one unpaired electron and 64% of the atoms' spin on one N, it has 2 N at 1.42 Å, where In had 4 N at 2.08 to 2.12 Å, and lies 1.1 Å off the site.", "By these energies the crystal can't form from N₂ at 1000 K and 1 bar (−1.03 eV for N), so, of the growths that its competing phases allow, the one that needs the least of that gas is taken, whether or not it is the best. These energies put the crystal 85 meV per atom above its competing phases of other formulas, so it is taken as level with them, which narrows the chemical potentials' range or fixes them.", "At a charge of +1 the defect can capture an electron from the conduction-band bottom, which frees 1.85 eV. The atoms then move, by 3.3 amu^½ Å in mass-weighted distance, and give 1.09 eV to phonons, so the emission peaks at 0.76 eV. Of that relaxation, 0.20 eV is the correction for the cell's size, mostly for the ions' polarisation beyond it. The motion and its forces are only those within the cell. By the forces that set off that motion, the phonons' mean energy is 50 meV, and so the Huang–Rhys factor is 22. That makes the band 0.55 eV wide at half its height in the cold, and 0.64 eV at 300 K. The two states' parabolas cross 0.13 eV up, which is the classical barrier to capture without light. Any error in HSE06's gap passes into these energies. Stiff modes rule the phonons' mean energy, so the Huang–Rhys factor is a lower bound. In our tests in GaN, this method's emission peaks were 0.15 to 0.9 eV too low.", "A separate search, for the crystal's doping limits, found this defect lower, with a formation energy at the valence-band top of 3.60 eV at a charge of +2. So which charges are stable isn't settled, nor is any level or energy that this undercuts.", "These numbers aren't settled, and are only for information. The charges that came out stable are +2, +1, 0 and −1. With the Fermi level at the valence-band top, the formation energy came out at 3.80 eV at a charge of +2. Counted from the valence-band top, the runs put the level (+2/+1) at 0.54 eV.", "No growth is in equilibrium with so unstable a crystal. Its own atoms' chemical potentials are on average 0.08 eV higher than those that are used, and one element's may be several times that, which would shift the formation energies, but not the levels.", "Only the nearest neighbours are listed, so longer bonds may be left out. HSE06 often makes so wide a gap too narrow, by a few tenths of an eV or, in the widest, by over 2 eV, so levels may lie further from one edge or both than is given, and one just inside the true gap may be missed. The edges' error also passes into the formation energies of charged states, and of those with a shallow or localised carrier."]}, "run_times": {"this_property": ["Our DFT code, r²SCAN single point (8 atoms, 96 k-points): 5 s on 4 vCPUs (AMD EPYC).", "Our DFT code, HSE06 single point with band energies (8 atoms, 108 k-points, bands at 1 k-point): 18 s on 16 vCPUs (AMD EPYC).", "Our DFT code, r²SCAN single point with band energies (8 atoms, 225 k-points, bands at 4 k-points): 6 s on 4 vCPUs (AMD EPYC).", "Our DFT code, r²SCAN DFPT Γ-point phonons, permittivity and Born charges with their ground state (8 atoms, 160 k-points, further k-points of its own for the field's response): 17 s on 16 vCPUs (AMD EPYC).", "pydefect, finite-size charge corrections, 17 runs: 2 s each on 4 vCPUs (Intel Xeon), summing to 34 s.", "Its runs, timed or not, include those on the perfect crystal, and any on an element, but not those behind its hull of competing phases."]}}